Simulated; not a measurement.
{"formula": "BiZn2ScO6", "space_group": "R3", "property": "relaxed structure and formation energy", "method": {"name": "r²SCAN", "program": "dft", "known_error": "On oxides and halides in our tests, it missed measured formation enthalpies by 0.07 eV per atom and volumes by 1% on average. Its competing phases and elements may have used any of our builds. Put on one zero, their energies agreed within 0.13 meV per atom in nine of ten, but about one magnetic run in fifty ended in another state."}, "notes": ["A learned potential took the relaxation's first steps, and DFT finished it. No distortion of lower symmetry was looked for, except any that an order of spins or orbitals brings, so the crystal may be unstable against one.", "The values with spin–orbit coupling rest on a further run, with no atom moved. All the others leave it out. In our tests on four compounds of Pb, formation energies lay 0.12 eV per atom below measured enthalpies on average without the coupling, and 0.03 below with it.", "The hull is built from a list of measured and predicted phases of these elements, in the same method. Most of those were relaxed by a learned potential and then loosely by DFT, which in a few left the potential's cell as it was.", "In our tests the cohesive energies of 22 transition metals missed by 0.4 eV per atom on average, and a compound carries its elements' errors in proportion.", "Without spin–orbit coupling, which lowers free atoms of Tl, Pb, Bi and Po, the cohesive energy is too high.", "A label such as Zn1 counts that element's sites, in the structure's order.", "Our list of phases has no other structure of this formula, so none was compared.", "The gap of an oxide of Zn, Cd, In or tetravalent Sn in r²SCAN is often half the real one."], "values": {"formation_energy_eV_per_atom": -1.919, "energy_above_hull_meV_per_atom": 32, "cohesive_energy_eV_per_atom": 4.55, "band_gap_eV": 1.79, "gap_is_direct": true, "least_direct_gap_eV": 1.79, "density_g_per_cm3": 6.85, "volume_Å3_per_atom": 11.66, "magnetic_order": "none", "formation_energy_with_spin_orbit_eV_per_atom": -1.872, "band_gap_with_spin_orbit_eV": 1.8, "least_direct_gap_with_spin_orbit_eV": 1.8, "dimensions_of_bonding": 3, "is_polar": true, "nearest_neighbours_Å": {"Zn–O": 2.0, "Sc–O": 2.07, "Bi–O": 2.09}, "neighbours": {"Bi": "6 O (3 at 2.09 and 3 at 2.13 Å) [BiO₆ octahedron, angles 82 to 100°]", "Zn1": "6 O (3 at 2.00 and 3 at 2.33 Å) [ZnO₆ octahedron, uneven bonds, angles 74 to 108°]", "Zn2": "6 O (3 at 2.00 and 3 at 2.32 Å) [ZnO₆ octahedron, uneven bonds, angles 74 to 108°]", "Sc": "6 O (3 at 2.07 and 3 at 2.16 Å) [ScO₆ octahedron, angles 81 to 101°]", "O1": "2 Zn at 2.00 and 2.32 Å, 1 Bi at 2.09 Å and 1 Sc at 2.16 Å", "O2": "2 Zn at 2.00 and 2.33 Å, 1 Sc at 2.07 Å and 1 Bi at 2.13 Å"}, "shortest_distances_of_other_pairs_Å": {"Bi–Zn": 3.07, "Zn–Sc": 3.11, "Bi–Sc": 3.86, "Zn–Zn": 3.88}, "lowest_mixture_of_other_formulas": [{"formula": "ZnO", "space_group": "P6_3mc", "share_of_atoms": 0.4, "formation_energy_eV_per_atom": -1.636, "structure_is_from": "the Materials Project"}, {"formula": "BiO2", "space_group": "C2/c", "share_of_atoms": 0.3, "formation_energy_eV_per_atom": -1.1, "structure_is_from": "the Materials Project"}, {"formula": "Sc2O3", "space_group": "Ia-3", "share_of_atoms": 0.25, "formation_energy_eV_per_atom": -3.857, "structure_is_from": "the Materials Project"}, {"formula": "O2", "space_group": "C2/m", "share_of_atoms": 0.05, "formation_energy_eV_per_atom": -0.028, "structure_is_from": "the Materials Project"}], "energy_above_that_mixture_meV_per_atom": 32}, "structure": {"cell": {"a": 5.319, "c": 14.277}, "sites": [["Bi", "3a", 0, 0, 0], ["Zn", "3a", 0, 0, 0.2152], ["Zn", "3a", 0, 0, 0.7145], ["Sc", "3a", 0, 0, 0.497], ["O", "9b", 0.0047, 0.3064, 0.5977], ["O", "9b", 0.0034, 0.6976, 0.0974]], "relaxed_in": "r²SCAN", "before_relaxation": {"source": "a calculated one from the Alexandria database", "space_group": "R3", "cell": {"a": 5.397, "c": 14.488}, "sites": [["Bi", "3a", 0, 0, 0], ["Zn", "3a", 0, 0, 0.2151], ["Zn", "3a", 0, 0, 0.7138], ["Sc", "3a", 0, 0, 0.4965], ["O", "9b", 0.0032, 0.3032, 0.5974], ["O", "9b", 0.0044, 0.6968, 0.0978]]}}, "notes_on_the_results": {"notes": ["Through its 6 O, Bi shares a face with 1 Zn, edges with 3 Zn, and corners with 3 Zn and 6 Sc. Through its 6 O, Zn1 shares a face with 1 Bi, edges with 3 Sc, and corners with 3 Bi and 6 Zn (Zn–O–Zn 127 to 128°). Through its 6 O, Zn2 shares a face with 1 Sc, edges with 3 Bi, and corners with 6 Zn (Zn–O–Zn 127 to 128°) and 3 Sc. Through its 6 O, Sc shares a face with 1 Zn, edges with 3 Zn, and corners with 6 Bi and 3 Zn.", "The formation energy is relative to rhombohedral Bi, hcp Zn, hcp Sc (ferromagnetic in r²SCAN, unlike the real metal; the moments lower that metal by about 40 meV per Sc atom) and O₂ molecules.", "No moments survive from a start with parallel spins.", "The band gap is direct, at Γ."]}, "run_times": {"relaxation_and_ground_state": ["The learned potential PET-MAD, first guess at the structure, which DFT may not use (10 atoms): 20 s on 4 vCPUs (AMD EPYC).", "r²SCAN single point, 3 runs (10 atoms): from 8 s (4×4×4 k-mesh) to 19 s (7×7×7 k-mesh) on 4 vCPUs (AMD EPYC), summing to 40 s.", "r²SCAN relaxation (10 atoms, 98 k-points, 6 steps): 16 s on 4 vCPUs (AMD EPYC).", "r²SCAN single point with band energies, 2 runs (10 atoms, 98 k-points): 7 s (bands at 3 k-points) and 17 s (bands at 90 k-points) on 4 vCPUs (AMD EPYC).", "r²SCAN+SOC single point with band energies (10 atoms, 4×4×4 k-mesh, bands at 9 k-points): 18 s on 4 vCPUs (AMD EPYC).", "Together these used 7.9 vCPU-minutes."]}}